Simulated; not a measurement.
{"formula": "Np", "space_group": "Pnma", "property": "Mössbauer parameters", "of": {"nucleus": "237Np"}, "method": {"name": "r²SCAN", "program": "dft", "known_error": "In our tests its isomer shifts missed 6 measured ones by 6 mm/s on average, of a range of 92."}, "notes": ["The parameters are for atoms at rest. They are calculated with harder PAW data than usual. Velocities are for the γ ray of 59.54 keV. The coupling is eQVzz, for the ground level's tabulated quadrupole moment Q of +3886 mb (Stone, IAEA, INDC(NDS)-0833, 2021). A site's number counts its element's sites in the structure's order.", "The isomer shift is against NpAl₂, from the density at the nucleus by a straight line that is fitted to the measured shifts of 6 sites. So few sites, of which only one is in a metal, make the known error itself unsure. The one of Np(VI) was missed by 16 mm/s when it was left out of the fit. We haven't compared this nucleus's calculated couplings with measured ones.", "Spin–orbit coupling is left out, which can move the gradients at and beside Np. In our tests it moved some heavy elements' by next to nothing, and Bi's in Bi₂Se₃ by over half.", "The remaining notes are on the crystal's structure and ground state.", "DFT can miss strong correlation in the 5f bands of neptunium, so the real states at the Fermi level may be quite different."], "caution": "The crystal's structure or ground state is in some doubt; see the notes after the results.", "values": {"sites": {"Np1": {"isomer_shift_mm_per_s": -9, "quadrupole_coupling_mm_per_s": null}, "Np2": {"isomer_shift_mm_per_s": -5, "quadrupole_coupling_mm_per_s": null}}, "mean_isomer_shift_mm_per_s": -7}, "structure": {"cell": {"a": 6.581, "b": 4.632, "c": 4.769}, "sites": [["Np", "4c", 0.0491, 0.25, 0.2234], ["Np", "4c", 0.319, 0.25, 0.8704]], "relaxed_in": "r²SCAN", "starting_structure": "a measured one from the Crystallography Open Database"}, "ground_state": {"method": "r²SCAN", "program": "dft", "energy_above_hull_meV_per_atom": 0, "magnetic_order": "none"}, "notes_on_the_results": {"notes": ["At Np1 the calculation gives a quadrupole coupling eQVzz of −87.19 mm/s, from Vzz = −44.6 at 76° to its shortest bond (to Np) and η = 0.51, with Vzz in 10²¹ V/m².", "At Np2 the calculation gives a quadrupole coupling eQVzz of −27.60 mm/s, from Vzz = −14.1 towards a neighbouring Np and η = 0.22, with Vzz in 10²¹ V/m².", "No quadrupole coupling is given as a value, since the f shell may be partly filled, and this calculation can't be relied on for which of its orbitals are filled.", "The remaining notes are on the crystal's structure and ground state.", "Its volume ends 5% smaller than in the measured structure from which it began, which is beyond the usual error."]}, "run_times": {"this_property": ["r²SCAN single point with electric field gradients, 2 runs (8 atoms, 800 eV cutoff): 91 s (1,260 k-points) and 5.0 min (2,808 k-points) on 16 vCPUs (AMD EPYC)."]}}